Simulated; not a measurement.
{"formula": "KBiGe2Cl8", "space_group": "P-1", "property": "electric field gradients and quadrupole couplings", "method": {"name": "r²SCAN+rVV10", "program": "dft", "known_error": "In our tests on 74 crystals, 83 quadrupole couplings of various elements lay typically 10% from the measured ones, and within 25% four times in five, though small ones can be far off."}, "notes": ["The gradients are for atoms at rest. Vzz is the tensor's principal value of largest size. A coupling is the size of eQVzz/h, for the isotope's tabulated quadrupole moment Q (Stone, IAEA, INDC(NDS)-0833, 2021, and for Bi arXiv:2503.19488). A site's number counts its element's sites in the structure's order. The gradients are calculated with harder PAW data than usual, which can change the gradients at elements other than Bi by about a tenth.", "Spin–orbit coupling is left out, which can move the gradients at and beside Bi. In our tests it moved some heavy elements' by next to nothing, and Bi's in Bi₂Se₃ by over half.", "The remaining notes are on the crystal's structure and ground state.", "Without spin–orbit coupling, the gap in r²SCAN+rVV10 of a compound of Pb, Bi or Po can be far wider than the real one, as it is in PbTe and Bi₂Te₃.", "With spin–orbit coupling a gap in r²SCAN+rVV10 is usually too narrow, so it needn't be nearer the real one than the gap without."], "values": {"sites": {"K": {"Vzz_1e21_V_per_m2": -1.68, "asymmetry": 0.24, "isotope": "39K", "quadrupole_coupling_size_MHz": 2.45, "highest_NQR_line_MHz": 1.23}, "Bi": {"Vzz_1e21_V_per_m2": -15.5, "asymmetry": 0.75, "Vzz_axis": "towards a neighbouring Cl", "isotope": "209Bi", "quadrupole_coupling_size_MHz": 158, "highest_NQR_line_MHz": 25.1}, "Ge": {"Vzz_1e21_V_per_m2": -11.6, "asymmetry": 0.39, "isotope": "73Ge", "quadrupole_coupling_size_MHz": 55.2, "highest_NQR_line_MHz": 9.08}, "Cl1": {"Vzz_1e21_V_per_m2": 12.4, "asymmetry": 0.35, "isotope": "35Cl", "quadrupole_coupling_size_MHz": 24.6, "highest_NQR_line_MHz": 12.5}, "Cl2": {"Vzz_1e21_V_per_m2": 14.7, "asymmetry": 0.61, "isotope": "35Cl", "quadrupole_coupling_size_MHz": 29.0, "highest_NQR_line_MHz": 15.4}, "Cl3": {"Vzz_1e21_V_per_m2": 11.8, "asymmetry": 0.61, "isotope": "35Cl", "quadrupole_coupling_size_MHz": 23.3, "highest_NQR_line_MHz": 12.4}, "Cl4": {"Vzz_1e21_V_per_m2": 14.4, "asymmetry": 0.05, "isotope": "35Cl", "quadrupole_coupling_size_MHz": 28.5, "highest_NQR_line_MHz": 14.3}}}, "structure": {"cell": {"a": 6, "b": 6.705, "c": 8.822, "alpha": 85.18, "beta": 87.99, "gamma": 88.39}, "sites": [["K", "1a", 0, 0, 0], ["Bi", "1b", 0, 0, 0.5], ["Ge", "2i", 0.4859, 0.4729, 0.251], ["Cl", "2i", 0.2339, 0.8215, 0.2812], ["Cl", "2i", 0.2523, 0.3401, 0.4644], ["Cl", "2i", 0.2796, 0.8645, 0.7255], ["Cl", "2i", 0.2588, 0.3738, 0.0696]], "relaxed_in": "r²SCAN+rVV10", "starting_structure": "a calculated one from the Alexandria database"}, "ground_state": {"method": "r²SCAN+rVV10", "program": "dft", "energy_above_hull_meV_per_atom": 55, "magnetic_order": "none"}, "notes_on_the_results": {"notes": ["By Löwdin's projections, Bi's p orbital along the axis of Vzz holds 0.62 electrons, and the two across it 0.59 each on average. These counts move charge from anions to cations, so they compare only between sites with like neighbours, and to about 0.03 electron. In our tests an imbalance of under 0.2 electron followed the gradient poorly."]}, "run_times": {"this_property": ["r²SCAN+rVV10 single point with electric field gradients (12 atoms, 120 k-points, 800 eV cutoff): 43 s on 16 vCPUs (Intel Xeon).", "r²SCAN+rVV10 single point (12 atoms, 120 k-points): 26 s on 16 vCPUs (Intel Xeon).", "Together these used 18 vCPU-minutes."]}}